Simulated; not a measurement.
{"subject": "AlP with O on 1.56% of the P sites (3.8×10²⁰ cm⁻³)", "series": ["Dopants on 1.56% of the P sites of AlP (3.8×10²⁰ cm⁻³)", "O on P in AlP"], "host": {"name": "AlP", "space_group": "F-43m", "conventional_vectors_ang": {"a": [5.478, 0.0, 0.0], "b": [0.0, 5.478, 0.0], "c": [0.0, 0.0, 5.478]}, "about": "Its lattice was relaxed beforehand in our DFT code, with r²SCAN.", "conduction_edge_at": "X", "valence_edge_at": "Γ"}, "cell": {"about": "One neutral dopant in a periodic cell with the undoped lattice, so the dopants form an ordered array, all of them substitutional, with no pairs, clusters or compensating defects. It doesn't show whether so much can be dissolved, or how much of it would be active in a real sample. In particular, one neutral dopant can't form a negative DX centre by taking another's electron.", "formula": "Al64P63O", "nearest_dopants_apart_ang": 15.5, "vectors_ang": [[0.0, 10.957, 10.957], [10.957, 0.0, 10.957], [10.957, 10.957, 0.0]]}, "structure": {"method": "r²SCAN in VASP 6.6.1 (our patched build), on a k-mesh of 3×3×3, through Γ, with our own optimiser. PBEsol first relaxed 6 starts with no symmetry in a cell of 64 atoms: the dopant on its site, with its neighbours moved out or in, with a bond broken in either of two ways, and shaken. r²SCAN then relaxed the lowest few there, each with the symmetry that it nearly had, and the best once more with no symmetry and a bond stretched. The lowest, and up to three others that might be lower at this concentration, were then relaxed in this cell. A form with less symmetry is taken only if it's lower by about 0.03 eV. In r²SCAN, a dopant whose valence differs from the replaced atom's began with a moment, and unless one is given lost it, or was lower without it. A hybrid's own relaxation, which wasn't run, might trap a carrier that this leaves free.", "site": "P site, beside 4 Al", "point_group": "3m", "keeps_the_site's_symmetry": false, "dopant's_move_ang": 0.66, "bonds_ang": ["Al 1.908", "Al 1.908", "Al 1.908", "Al 3.177"], "moment_bohr_magnetons": 1.0, "the_replaced_atom's_bonds_ang": ["Al 2.372", "Al 2.372", "Al 2.372", "Al 2.372"], "atoms_near_the_dopant_ang": ["O 0.000 0.000 0.000", "Al -1.458 0.870 0.871", "Al 0.870 -1.458 0.871", "Al 0.870 0.870 -1.458", "Al -1.834 -1.834 -1.834", "P 2.352 2.352 -0.347", "P 2.352 -0.347 2.352", "P -0.347 2.352 2.352", "P -0.367 -3.014 2.265", "P -0.367 2.265 -3.014", "P -3.014 -0.367 2.265", "P -3.014 2.265 -0.367", "P 2.265 -0.367 -3.014", "P 2.265 -3.014 -0.367", "Al 1.018 1.018 3.753", "Al 1.018 3.753 1.018", "Al 3.753 1.018 1.018"], "other_forms": [{"energy_over_it_eV": 0.42, "site": "P site, beside 4 Al", "point_group": "-43m", "keeps_the_site's_symmetry": true, "dopant's_move_ang": 0.0, "bonds_ang": ["Al 2.108", "Al 2.108", "Al 2.108", "Al 2.108"]}]}, "lattice_strain": {"method": "r²SCAN in VASP 6.6.1 (our patched build): the doped cell's stress, less the undoped cell's and corrected for the plane waves' cutoff and the forces left on its atoms, over the host's stiffness. This is the strain that would free the cell, to first order, averaged over the dopant's orientations. It includes the free carriers' own effect. The bands below are at the undoped lattice, and the gap's further change is the undoped host's under this strain, in r²SCAN.", "known_error": "Against measured lattices, for 17 dopants in Si, Ge, diamond, GaAs, GaSb and two oxides, the median error in the strain over the dopants' density was 0.25 Å³, or 9%, with every sign right, which passed our check. In those oxides, Nb's in SrTiO₃ was 1% too large, and Sn's in In₂O₃ 37% too small. It has no layered host.", "mean_linear_strain_percent": -0.205, "linear_strain_over_the_dopants'_density_ang3": -5.4, "gap's_further_change_eV": -0.011}, "bands": {"method": "Each method is a self-consistent run in VASP 6.6.1 (our patched build) on the structure above, with a Gaussian smearing of 0.08 eV and no spin–orbit coupling. Our own script unfolds its orbitals by projecting them on the host's Bloch states. A doped cell's band edge is where most of the weight of the host's edge state has gone, so the dopant's own states may lie in the gap beyond it. Where the dopant splits degenerate states, an edge or valley is the mean of those that fold onto one k-point of the cell. Changes are from the same cell with no dopant, and an edge's own shift is against the mean potential at the cores of the host's atoms beyond the dopant's neighbours. A share on an atom is that of the weight within all the atoms' spheres. Carriers count as free where over half of their orbital (or 35%, if that gives a whole number of them) lies on the host's few states nearest the edge, or nearly all on its nearest dozen, and the edge itself holds some. Two filled orbitals that share one such state evenly count as one. The plane waves reach 430 eV, with the PAW files Al_GW, O_GW and P_GW. The array folds host states near the conduction edge onto each other, and the dopant's self-consistent potential mixes them. The scattering potential is the root-mean-square matrix element between those that first become nearly level, about 0.00 eV from the edge and 1.15 Å⁻¹ apart, times the cell's volume. Where a second band is nearly level at the same wavevector, the mean includes the element with it too, which may be zero by symmetry. In the Born approximation the rate of scattering between them goes as its square. It isn't a mobility, and says nothing of scattering between other states. It's left out where the dopant mixes them strongly with further levels. Levels are from the doped cell's valence edge, and their ranges are over the k-points that were run. The dopant's own are the states with over a quarter of their weight on it, within the energies that were looked at.", "known_error": "Which of a dopant's carriers are bound, and its own levels, weren't checked against measurements, and one dopant in a cell can't be a mixture of charge states. Mo on 6.25% of In₂O₃'s In sites has no free electrons here in HSE06, though measured Mo-doped films have 2 to 5×10²⁰ cm⁻³. In our tests on F in ZnO and Al in Si, a cutoff of 620 eV with finer grids moved the meta-GGAs' change of gap, Fermi level and mass by at most 1%. For Al in 54 atoms of Si, a finer k-mesh moved HSE06's by 3%, 1% and under 1%. The array's shape matters. For 147 dopants in two shapes of cell, scaled to one concentration, r²SCAN's change of gap differed by a median of 0.012 eV (28% of it), and for one in ten by over 0.04 eV, or more than its own size.", "r²SCAN, a meta-GGA": {"k_mesh": "3×3×3, through Γ", "spin": "It was started with a moment, and the array's moments are all parallel. An edge's level is the two spins' mean.", "outcome": "It gives no free carriers.", "moment_bohr_magnetons": {"cell": 1.0, "in_the_dopant's_sphere": 0.06, "in_its_neighbours'": 0.17}, "undoped_gap_eV": 1.933, "gap_change_eV": 0.018, "conduction_edge": {"shift_eV": 0.01, "weight_kept_percent": 86, "on_the_dopant_percent": 1.2, "split_in_the_minority_spin_between": [{"shift_eV": -0.18, "weight_percent": 20}, {"shift_eV": 0.023, "weight_percent": 66}, {"shift_eV": 0.309, "weight_percent": 13}], "minority_spin_over_majority_eV": -0.068}, "valence_edge": {"shift_eV": -0.008, "weight_kept_percent": 95, "on_the_dopant_percent": 0.2, "minority_spin_over_majority_eV": 0.004}, "gap_between_the_cell's_filled_and_empty_bands_at_the_k_points_run_eV": 0.41, "impurity_bands_in_the_gap": [{"spin": "majority", "mean_eV": 1.3, "range_eV": [1.12, 1.35], "filled_percent": 100, "on_the_dopant_percent": 13, "on_its_neighbours_percent": 35, "can_hold_electrons": 1}], "energies_looked_at_eV": [-1.2, 4.2], "notes": ["The cell's own gap is narrower than that between these edges, since other states lie between them."]}, "TASK, a meta-GGA made for band gaps": {"k_mesh": "3×3×3, through Γ", "spin": "It was started with a moment, and the array's moments are all parallel. An edge's level is the two spins' mean.", "outcome": "It gives no free carriers.", "moment_bohr_magnetons": {"cell": 1.0, "in_the_dopant's_sphere": 0.04, "in_its_neighbours'": 0.22}, "undoped_gap_eV": 2.492, "gap_change_eV": 0.024, "conduction_edge": {"shift_eV": 0.016, "weight_kept_percent": 94, "on_the_dopant_percent": 0.9, "split_in_the_minority_spin_between": [{"shift_eV": -0.087, "weight_percent": 28}, {"shift_eV": 0.031, "weight_percent": 66}], "minority_spin_over_majority_eV": -0.04}, "valence_edge": {"shift_eV": -0.008, "weight_kept_percent": 95, "on_the_dopant_percent": 0.2, "minority_spin_over_majority_eV": 0.004}, "gap_between_the_cell's_filled_and_empty_bands_at_the_k_points_run_eV": 0.842, "conduction_band_at_the_level_that_one_electron_for_each_dopant_would_reach": {"slope_over_the_undoped_band's": 0.96, "at_each_pair_of_k_points": [0.98, 0.95], "with_only_the_seven_nearest_put_down_to_the_array": 0.95, "with_the_array's_own_slowing": 0.95, "weight_kept_percent": 85, "on_the_dopant_percent": 1.8, "mostly_in_its_shell": "s", "on_the_replaced_atom_when_undoped_percent": 0.8}, "scattering_potential_for_electrons_eV_ang3": 96.0, "impurity_bands_in_the_gap": [{"spin": "majority", "mean_eV": 1.53, "range_eV": [1.4, 1.57], "filled_percent": 100, "on_the_dopant_percent": 13, "on_its_neighbours_percent": 37, "can_hold_electrons": 1}], "energies_looked_at_eV": [-1.2, 4.9], "notes": ["The cell's own gap is narrower than that between these edges, since other states lie between them."]}, "LAK, a meta-GGA made for gaps and bonding": {"k_mesh": "3×3×3, through Γ", "spin": "It was started with a moment, and the array's moments are all parallel. An edge's level is the two spins' mean.", "outcome": "It gives no free carriers.", "moment_bohr_magnetons": {"cell": 1.0, "in_the_dopant's_sphere": 0.07, "in_its_neighbours'": 0.19}, "undoped_gap_eV": 2.398, "gap_change_eV": 0.012, "conduction_edge": {"shift_eV": 0.004, "weight_kept_percent": 84, "on_the_dopant_percent": 1.1, "split_in_the_minority_spin_between": [{"shift_eV": -0.202, "weight_percent": 18}, {"shift_eV": 0.023, "weight_percent": 66}, {"shift_eV": 0.272, "weight_percent": 15}], "minority_spin_over_majority_eV": -0.06}, "valence_edge": {"shift_eV": -0.008, "weight_kept_percent": 95, "on_the_dopant_percent": 0.2, "minority_spin_over_majority_eV": 0.004}, "gap_between_the_cell's_filled_and_empty_bands_at_the_k_points_run_eV": 0.714, "impurity_bands_in_the_gap": [{"spin": "majority", "mean_eV": 1.44, "range_eV": [1.3, 1.49], "filled_percent": 100, "on_the_dopant_percent": 13, "on_its_neighbours_percent": 38, "can_hold_electrons": 1}], "energies_looked_at_eV": [-1.2, 4.6], "notes": ["The cell's own gap is narrower than that between these edges, since other states lie between them."]}, "no_result": {"HSE06": "It wasn't run in this cell."}, "agreement": "The methods agree on the number of free carriers. At the undoped lattice the gap widens in r²SCAN, TASK and LAK."}, "run_times": ["PBEsol relaxation of a doped cell in VASP, 6 runs (64 atoms): 215 to 361 s each on 8 vCPUs (AMD EPYC, Intel Xeon).", "r²SCAN relaxation of a doped cell in VASP, 4 runs (64 to 128 atoms): 1,361 to 3,018 s each on 32 vCPUs (AMD EPYC, Intel Xeon).", "r²SCAN relaxation of a doped cell in VASP (64 atoms): 573 s on 16 vCPUs (AMD EPYC).", "r²SCAN bands of the doped cell in VASP (128 atoms): 3,537 s on 32 vCPUs (AMD EPYC).", "r²SCAN bands of the undoped cell in VASP (128 atoms): 941 s on 32 vCPUs (Intel Xeon).", "TASK bands of the doped cell in VASP (128 atoms): 2,274 s on 32 vCPUs (Intel Xeon).", "TASK bands of the undoped cell in VASP (128 atoms): 1,002 s on 32 vCPUs (AMD EPYC).", "LAK bands of the doped cell in VASP (128 atoms): 7,958 s on 32 vCPUs (AMD EPYC).", "LAK bands of the undoped cell in VASP (128 atoms): 1,032 s on 32 vCPUs (AMD EPYC).", "r²SCAN stress of the doped cell in VASP (128 atoms): 5,069 s on 32 vCPUs (AMD EPYC).", "r²SCAN stress of the undoped cell in VASP (128 atoms): 1,229 s on 32 vCPUs (AMD EPYC)."]}